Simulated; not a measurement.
{"formula": "KPCl6", "space_group": "F-43m", "property": "relaxed structure and formation energy", "method": {"name": "r²SCAN+rVV10", "program": "dft"}, "notes": ["A learned potential took the relaxation's first steps, and DFT finished it. No distortion of lower symmetry was looked for, except any that an order of spins or orbitals brings, so the crystal may be unstable against one.", "The hull is built from a list of measured and predicted phases of these elements, in the same method. Most of those were relaxed by a learned potential and then loosely by DFT, which in a few left the potential's cell as it was.", "The formation energy is relative to bcc K, black P (measured enthalpies usually start from red P or else from white P, which lies higher) and Cl₂ molecules.", "Our list of phases has no other structure of this formula, so none was compared.", "The gap of a halide in r²SCAN+rVV10 is typically 25 to 35% too narrow, by our tests."], "values": {"formation_energy_eV_per_atom": -1.162, "energy_above_hull_meV_per_atom": 29, "cohesive_energy_eV_per_atom": 2.7, "band_gap_eV": 1.44, "gap_is_direct": true, "least_direct_gap_eV": 1.44, "density_g_per_cm3": 2.23, "volume_Å3_per_atom": 26.37, "magnetic_order": "none", "dimensions_of_bonding": 3, "is_polar": false, "nearest_neighbours_Å": {"P–Cl": 2.16, "K–Cl": 3.35}, "neighbours": {"K": "12 Cl at 3.35 Å [KCl₁₂ cuboctahedron]", "P": "6 Cl at 2.16 Å", "Cl": "1 P at 2.16 Å and 2 K at 3.35 Å"}, "lowest_mixture_of_other_formulas": [{"formula": "PCl5", "space_group": "C2/m", "share_of_atoms": 0.75, "formation_energy_eV_per_atom": -0.825, "structure_is_from": "the Materials Project"}, {"formula": "KCl", "space_group": "Fm-3m", "share_of_atoms": 0.25, "formation_energy_eV_per_atom": -2.288, "structure_is_from": "the Materials Project"}], "energy_above_that_mixture_meV_per_atom": 29}, "structure": {"cell": {"a": 9.45}, "sites": [["K", "4a", 0, 0, 0], ["P", "4c", 0.25, 0.25, 0.25], ["Cl", "24g", 0.0217, 0.25, 0.25]], "relaxed_in": "r²SCAN+rVV10", "before_relaxation": {"source": "a calculated one, made by putting other elements into a structure from the Materials Project or the Crystallography Open Database and relaxing it with the learned potential PET-OMat", "space_group": "F-43m", "cell": {"a": 9.891}, "sites": [["K", "4a", 0, 0, 0], ["P", "4c", 0.25, 0.25, 0.25], ["Cl", "24g", 0.0307, 0.25, 0.25]]}}, "notes_on_the_results": {"notes": ["The PCl₅ in the mixture lies 8 meV per atom below a measured form, which is in space group P4/n (COD 1538496).", "No moments survive from a start with parallel spins.", "The band gap is direct, at Γ."], "on_the_method": {"known_error": "On compounds with a large volume per atom in our tests, it missed measured formation enthalpies by 0.06 eV per atom and volumes by 1.7% on average. Its competing phases and elements may have used any of our builds. Put on one zero, their energies agreed within 0.13 meV per atom in nine of ten, but about one magnetic run in fifty ended in another state."}}, "run_times": {"relaxation_and_ground_state": ["The learned potential PET-MAD, first guess at the structure, which DFT may not use (8 atoms): 11 s on 4 vCPUs (AMD EPYC).", "r²SCAN+rVV10 single point, 2 runs (8 atoms): 9 s (6×6×6 k-mesh) and 25 s (4×4×4 k-mesh, spin-polarised) on 4 vCPUs (Intel Xeon).", "r²SCAN+rVV10 relaxation (8 atoms, 4×4×4 k-mesh, 5 steps): 10 s on 4 vCPUs (Intel Xeon).", "r²SCAN+rVV10 single point with band energies, 2 runs (8 atoms, 4×4×4 k-mesh): 7 s (bands at 2 k-points) and 11 s (bands at 20 k-points) on 4 vCPUs (Intel Xeon).", "Together these used 4.9 vCPU-minutes."]}}